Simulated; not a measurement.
{"formula": "C24H20BNa", "space_group": "I-42m", "property": "band gap under pressure", "method": {"name": "r²SCAN+rVV10, from cells of slightly less and more volume with the shape and atoms relaxed, at 0 K", "program": "dft", "known_error": "In our tests of r²SCAN on nine mostly stiff crystals without moments, the gap's dE/d ln V was on average 1.0 eV from the measured one and its dE/dP 7 meV per GPa, though a soft crystal's error per GPa can be many times that."}, "notes": ["Its molecules, chains or layers are only weakly bound to one another, so the modulus, and any slope per GPa, is rough.", "The remaining notes are on the crystal's structure and ground state.", "The gap in r²SCAN+rVV10 is typically 20 to 30% too narrow, by our tests."], "values": {"gap_slope_with_pressure_meV_per_GPa": -131, "gap_slope_with_log_volume_eV": 1.48, "least_direct_gap_slope_with_log_volume_eV": 1.25, "hydrostatic_bulk_modulus_GPa": 11.3}, "structure": {"cell": {"a": 11.332, "c": 7.126}, "sites": [["Na", "2a", 0, 0, 0], ["B", "2b", 0, 0, 0.5], ["C", "8i", 0.0804, 0.0804, 0.3584], ["C", "8i", 0.2149, 0.2149, 0.0976], ["C", "16j", 0.0402, 0.1891, 0.2876], ["C", "16j", 0.1063, 0.2557, 0.1613], ["H", "8i", 0.2337, 0.2337, 0.499], ["H", "16j", 0.0445, 0.2231, 0.6661], ["H", "16j", 0.0732, 0.3401, 0.1123]], "relaxed_in": "r²SCAN+rVV10", "starting_structure": "a measured one from the Crystallography Open Database"}, "ground_state": {"method": "r²SCAN+rVV10", "program": "dft", "energy_above_hull_meV_per_atom": 142, "band_gap_eV": 3.97, "magnetic_order": "none"}, "notes_on_the_results": {"notes": ["With 2% less and more volume (steps of 0.02 in ln V), and the shape and atoms relaxed, the pressure changes by +0.25 and −0.20 GPa, which is a bulk modulus of 11.3 GPa. Each 1% of volume changes a by 0.38% and c by 0.24%.", "The r²SCAN+rVV10 gap changes by −31 meV when squeezed and by +28 meV when stretched, so dE/d ln V is 1.48 eV and dE/dP is −131.4 meV per GPa.", "The least direct gap changes by −26 meV when squeezed and by +25 meV when stretched, so its dE/d ln V is 1.25 eV and its dE/dP is −111.0 meV per GPa.", "The remaining notes are on the crystal's structure and ground state.", "Its volume ends 7% smaller than in the measured structure from which it began. The calculation leaves out thermal and zero-point expansion."]}, "run_times": {"this_property": ["r²SCAN+rVV10 relaxation in a fixed cell, 5 runs (46 atoms, 96 k-points): from 13 s (1 step) to 35 s (5 steps) on 16 vCPUs (AMD EPYC), summing to 1.9 min.", "r²SCAN+rVV10 single point with band energies, 3 runs (46 atoms, 24 k-points, bands at 31 k-points): 16 to 18 s each on 16 vCPUs (AMD EPYC), summing to 51 s.", "Together these used 43 vCPU-minutes."]}}